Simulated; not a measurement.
{"formula": "Zr6NiAl2", "space_group": "P-62m", "property": "Bader charges", "method": {"name": "r²SCAN, with Bader's analysis of the density", "program": "our DFT code", "known_error": "In our tests on over 100 crystals, our DFT code's and VASP's mean charges of an element differed by 0.01 e in the median, and by about 0.3 e at most, in perchlorates, where our DFT code's match a calculation with all the electrons."}, "notes": ["Sites are numbered by element in the order of the structure's list, and are given only where an element's atoms differ by 0.05 e or more.", "A Bader charge is not an oxidation state: in a salt it's usually smaller, and in an alloy it also counts how the atoms share the space.", "Our own script averages the atoms' charges, and gives any maximum of the density on a bond between two like atoms of a non-metal or metalloid to those atoms.", "Electrons between the atoms, as in an electride, count as an atom's unless the density has a maximum there."], "structure": {"cell": {"a": 7.92, "c": 3.363}, "sites": [["Zr", "3f", 0.4023, 0, 0], ["Zr", "3g", 0.7471, 0, 0.5], ["Ni", "1a", 0, 0, 0], ["Al", "2d", "1/3", "2/3", 0.5]], "relaxed_in": "r²SCAN", "starting_structure": "a calculated one from the Materials Project"}, "values": {"mean_charges_e": {"Zr": 0.83, "Ni": -2.04, "Al": -1.46}, "charges_of_unlike_sites_e": {"Zr1": 0.79, "Zr2": 0.86}, "mean_basin_volumes_Å3": {"Zr": 18.7, "Ni": 21.4, "Al": 24.6}}, "ground_state": {"method": "r²SCAN", "program": "our DFT code", "energy_above_hull_meV_per_atom": 6, "magnetic_order": "none"}, "run_times": {"this_property": ["Our DFT code, r²SCAN single point with Bader charges (9 atoms, 735 k-points): 42 s on 4 vCPUs (AMD EPYC)."]}}